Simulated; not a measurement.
{"formula": "PbSnTe2", "space_group": "P4/mmm", "property": "a calculation that gave no result", "of": {"calculation": "a search for hops in a learned potential", "settings": {"ion": "Te", "by": "interstitial"}}, "method": {"name": "a search for hops in a learned potential, for the crystal as relaxed in r²SCAN+rVV10", "program": "UPET 0.3.1, and the DFT code"}, "notes": ["The remaining notes are on the crystal's structure and ground state.", "Without spin–orbit coupling, the gap in r²SCAN+rVV10 of a compound of Pb, Bi or Po can be far wider than the real one, as it is in PbTe and Bi₂Te₃.", "With spin–orbit coupling a gap in r²SCAN+rVV10 is usually too narrow, so it needn't be nearer the real one than the gap without."], "structure": {"cell": {"a": 4.537, "c": 6.414}, "sites": [["Pb", "1a", 0, 0, 0], ["Sn", "1d", 0.5, 0.5, 0.5], ["Te", "1b", 0, 0, 0.5], ["Te", "1c", 0.5, 0.5, 0]], "relaxed_in": "r²SCAN+rVV10", "starting_structure": "an ordered model of a disordered alloy, made by putting other elements into a structure from the Materials Project or the Crystallography Open Database and relaxing it with the learned potential PET-OMat"}, "ground_state": {"method": "r²SCAN+rVV10", "program": "dft", "energy_above_hull_meV_per_atom": 8, "magnetic_order": "none"}, "notes_on_the_results": {"notes": ["No barrier is given for interstitial Te, since the learned potential PET-MAD lets the extra Te bond to another, as a neutral atom would and an ion wouldn't, so it may have missed the ion's own hops. So DFT had no sound path to calculate. The search ran in the learned potential PET-MAD, in a supercell of 64 atoms that repeats every 12.8 Å, with the crystal's lattice held. The interstitial and its saddles were then relaxed again in a cell of 320 atoms (24.0 Å), whose energies are given. The potential has no notion of charge. In PET-MAD the perfect supercell is slightly unstable: relaxed from small random shifts, its atoms end up to 0.08 Å from their sites, and its energy falls by 0.5 meV per atom, or 0.03 eV in all. The hops are those of the distorted supercell, with one of each kind standing for the rest. The interstitial can rest in several forms. Form A is at (0.00, 0.50, 0.46), with 2 Sn at 2.85 Å and 4 Pb at 3.68 to 4.14 Å. Form B, which is 0.37 eV higher, is a pair of Te atoms 2.66 Å apart that share one Te2 site. Energies are counted from the interstitial's lowest form. The interstitial's lowest hops are one from form A to form A, in which 2 atoms move together, by 2.33 and 2.24 Å, with its saddle at 0.01 eV; one from form A to form B, in which 2 atoms move, but not in step, by 2.98 and 1.34 Å, at 0.23 eV in the smaller cell; one from form B to form B, in which the interstitial only turns in place, 2 atoms moving by 1.08 and 1.02 Å, at 0.41 eV (0.25 in the smaller cell); one from form A to form B, in which 2 atoms move together, by 2.39 and 1.34 Å, at 0.44 eV (0.22 in the smaller cell). A saddle that is given only for the smaller cell couldn't be followed into the larger. Of 9 candidate hops, 5 were followed to a saddle, and 1 of those proved to be several hops in a row. As the potential relaxes them, without DFT, the hops that it followed to a saddle cross the crystal along a, or along a like direction in a separate row at 0.01 eV. That figure doesn't count as a value. As the potential relaxes it, a form of the interstitial has equivalent places 0.6 Å apart, which the search counts as one. No saddle was sought for the step between them, so if the path needs that step, the barrier may be higher. Every barrier, place, length and energy here, but the perfect crystal's, comes from structures that the learned potential relaxed and DFT didn't. In the supercell the potential has 0.08 eV for the saddle that limits its own easiest path, and on the same structures, with no atom moved, a second potential, PET-OMat, has 0.05 eV."]}, "run_times": {"this_calculation": ["The learned potential PET-MAD, relaxations and nudged elastic bands for an interstitial's hops, then single points of the smaller cell in PET-OMat (65 atoms, at least 5 paths, minima and saddles relaxed again with 321 atoms): 5.6 min on 16 vCPUs (Intel Xeon)."]}}